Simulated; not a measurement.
{"formula": "AgSCl5", "space_group": "Imma", "property": "electric field gradients and quadrupole couplings", "method": {"name": "r²SCAN+rVV10", "program": "dft", "known_error": "In our tests on 74 crystals, 83 quadrupole couplings of various elements lay typically 10% from the measured ones, and within 25% four times in five, though small ones can be far off."}, "notes": ["The gradients are for atoms at rest. Vzz is the tensor's principal value of largest size. A coupling is the size of eQVzz/h, for the isotope's tabulated quadrupole moment Q (Stone, IAEA, INDC(NDS)-0833, 2021). A site's number counts its element's sites in the structure's order.", "The remaining notes are on the crystal's structure and ground state.", "r²SCAN+rVV10 puts Cu's and Ag's filled d levels too high, so such a compound's gap is typically 1 to 2 eV too narrow, and can close."], "caution": "Some of these results are doubtful; see the notes after them.", "structure": {"cell": {"a": 6.949, "b": 8.384, "c": 13.168}, "sites": [["Ag", "4c", 0.25, 0.25, 0.25], ["S", "4e", 0, 0.25, 0.6472], ["Cl", "4e", 0, 0.25, 0.1093], ["Cl", "8h", 0, 0.0296, 0.3371], ["Cl", "8i", 0.2279, 0.25, 0.552]], "relaxed_in": "r²SCAN+rVV10", "starting_structure": "a calculated one from the Alexandria database"}, "values": {"sites": {"Ag": {"Vzz_1e21_V_per_m2": -8.56, "asymmetry": 0.85}, "S": {"Vzz_1e21_V_per_m2": -10.6, "asymmetry": 0.24, "isotope": "33S", "quadrupole_coupling_size_MHz": 17.8, "highest_NQR_line_MHz": 9.0}, "Cl1": {"Vzz_1e21_V_per_m2": -12.9, "asymmetry": 0.36, "Vzz_axis": "along b", "isotope": "35Cl", "quadrupole_coupling_size_MHz": 25.4, "highest_NQR_line_MHz": 13.0}, "Cl2": {"Vzz_1e21_V_per_m2": 25.3, "asymmetry": 0.19, "Vzz_axis": "towards a neighbouring S", "isotope": "35Cl", "quadrupole_coupling_size_MHz": 50.0, "highest_NQR_line_MHz": 25.1}, "Cl3": {"Vzz_1e21_V_per_m2": 43.4, "asymmetry": 0.11, "Vzz_axis": "towards a neighbouring S", "isotope": "35Cl", "quadrupole_coupling_size_MHz": 85.8, "highest_NQR_line_MHz": 43.0}}}, "ground_state": {"method": "r²SCAN+rVV10", "program": "dft", "energy_above_hull_meV_per_atom": 89, "magnetic_order": "none"}, "notes_on_the_results": {"notes": ["By Löwdin's projections, Cl1's p orbital along the axis of Vzz holds 1.99 electrons, and the two across it 1.78 each on average; Cl2's p orbital along the axis of Vzz holds 1.50 electrons, and the two across it 1.94 each on average; Cl3's p orbital along the axis of Vzz holds 1.18 electrons, and the two across it 1.92 each on average. These counts move charge from anions to cations, so they compare only between sites with like neighbours, and to about 0.03 electron. In our tests such counts followed large changes of a gradient, but not always those of about 10%.", "Where the asymmetry is near 1, Vzz's sign and axis say little.", "The remaining notes are on the crystal's structure and ground state.", "Another structure of this formula, one built by analogy with a form of AuSCl₅, in space group P2_1/c, lies 23 meV per atom below the crystal."]}, "run_times": {"this_property": ["r²SCAN+rVV10 single point with electric field gradients (14 atoms, 120 k-points): 9 s on 16 vCPUs (Intel Xeon).", "r²SCAN+rVV10 single point (14 atoms, 120 k-points): 16 s on 16 vCPUs (Intel Xeon).", "Together these used 6.7 vCPU-minutes."]}}